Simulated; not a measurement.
{"material": "amorphous Ti₃₉Hf₃₁Zr₁₉Nb₁₁ oxide", "nominal_atomic_percent": {"Hf": 10.15, "Nb": 3.6, "O": 67.27, "Ti": 12.77, "Zr": 6.22}, "how_its_cells_were_made": "The learned potential PET-MAD-S 1.6 cooled 6 melts of about 100 atoms (starting temperature 3500 to 4400 K) at 78 to 97 K/ps, with its pressure corrected to DFT's, to 45% of their starting temperature, and then to 300 K in a few ps. VASP, in r²SCAN+rVV10 without spin, then relaxed each glass's atoms and volume at 0 K. Springs kept the hot anions from pairing. So fast a quench leaves more disorder than a real glass has, and the composition may really crystallise or unmix.", "cells": 6, "density": {"method": "The volume that VASP's r²SCAN+rVV10 gave after the learned potential's quench.", "known_error": "It was 4% from the measured density (root mean square) in 45 oxide glasses and dense films.", "g_per_cm3": 6.09}, "thermal_conductivity": {"method": "Calculated by the harmonic theory of Allen and Feldman, in r²SCAN+rVV10 without spin, by our plane-wave PAW DFT code. That relaxed each cell's atoms again at its volume, to 0.003 eV/Å, and found its force constants by perturbation theory, at 500 eV and Γ. They were interpolated to 4×4×4 wavevectors, with the long-ranged forces of the Born charges. A mode's diffusivity sums its couplings to the others by the heat flux, and we gave that sum's delta function a Gaussian's standard deviation of 1.2 meV, which is four spacings of the lower half of the modes. The modes have Bose–Einstein statistics, and the structure is frozen at every temperature. Anharmonicity, the long free paths of sound waves, any electrons' heat and a film's interfaces are left out.", "known_error": "It usually reads low, and it failed its check on films. For about 55 bulk oxide glasses at room temperature, it gave a median 0.8 of the measured value, and 0.65 to 1.1 for eight in ten. About a quarter of those were measured as diffusivities, which we multiplied by our own heat capacities. For 19 oxide and nitride films the median was 0.8 too, but that range was 0.5 to 1.6, and it predicted the changes between one laboratory's films no better than assuming none. In–Zn and In–Ga–Zn oxides read 0.45 to 0.75, and no oxide of Hf or Zr could be checked. Other temperatures are nearly unchecked, and the cold values can be much lower still, as Si₃N₄'s was at 100 K.", "numerical_tests": "In tests on three to fourteen oxide cells each, other k-points, a higher cutoff or HSE06 moved the value at 300 K by under 2%. Twice the atoms moved Al₂O₃'s by 2%, and SiO₂'s by −1 ± 8%. VASP's force constants, with our own sum, agreed within 3% in two cells.", "cautions": ["Some of these results are doubtful; see the notes after them."], "at_300_k_w_per_m_k": 0.926, "its_standard_error_over_the_cells": 0.01, "by_cell_at_300_k_w_per_m_k": {"1": 0.936, "2": 0.933, "3": 0.982, "4": 0.897, "5": 0.9, "6": 0.907}, "thermal_diffusivity_at_300_k_mm2_per_s": 0.363, "by_temperature_w_per_m_k": {"100 K": 0.42, "150 K": 0.606, "200 K": 0.747, "250 K": 0.851, "300 K": 0.926, "400 K": 1.02, "500 K": 1.07, "600 K": 1.11}, "notes_on_the_results": {"cautions": ["In cells 1 and 5, some interpolated modes away from Γ are imaginary, and are left out.", "In cell 1, halving or doubling the Gaussian changes the value at 100 K by 12%."]}}, "minimum_thermal_conductivity": {"method": "Cahill and Pohl's formula, for comparison, with the speeds of sound from Voigt's averages of VASP's r²SCAN+rVV10 elastic constants. For those a learned potential proposed how the ions follow a strain.", "known_error": "For about 75 oxides and nitrides, the value at 300 K was a median 1.0 times the measured one, and 0.7 to 1.6 for eight in ten. Such cells' Young's moduli average about a fifth under the measured ones, so the speeds are probably a tenth low.", "longitudinal_and_transverse_speeds_km_per_s": [5.39, 2.85], "at_300_k_w_per_m_k": 1.0, "at_high_temperature_w_per_m_k": 1.2}, "thermodynamics": {"method": "Our harmonic sums over the same r²SCAN+rVV10 modes of our DFT code, at constant volume.", "known_error": "They weren't checked against measurements. They leave out anharmonicity, expansion, the glass transition and the configurational entropy.", "heat_capacity_j_per_g_k": {"100 K": 0.16, "150 K": 0.251, "200 K": 0.324, "250 K": 0.379, "300 K": 0.419, "400 K": 0.471, "500 K": 0.501, "600 K": 0.519}, "vibrational_entropy_at_300_k_j_per_k_and_mole_of_atoms": 18.4, "zero_point_energy_mev_per_atom": 71.7}, "vibrations": {"method": "Our sums over the same harmonic r²SCAN+rVV10 modes and Allen–Feldman diffusivities of our DFT code, with the cells pooled. A participation ratio is 1 where all atoms share a mode's energy equally.", "known_error": "They weren't checked against measurements. In four cells of various glasses, VASP's wavenumbers agreed within about 5 cm⁻¹ (root mean square). So small a cell describes the lowest band poorly, and overstates a localised mode's participation ratio.", "columns": ["per cent of the modes", "their mean diffusivity in mm²/s", "per cent of the conductivity at 300 K", "their mean participation ratio at Γ", "per cent of the infrared intensity at Γ, by the Born charges of every cell"], "by_wavenumber_per_cm": {"0 to 50": [1.2, 1.125, 5.0, 0.12, 0.1], "50 to 100": [5.9, 0.535, 11.6, 0.21, 0.6], "100 to 150": [8.1, 0.423, 12.4, 0.29, 1.3], "150 to 200": [8.3, 0.376, 11.0, 0.38, 2.5], "200 to 250": [8.6, 0.344, 10.0, 0.42, 6.1], "250 to 300": [8.4, 0.333, 9.0, 0.43, 8.6], "300 to 350": [7.9, 0.326, 7.9, 0.43, 10.7], "350 to 400": [7.3, 0.31, 6.5, 0.41, 12.0], "400 to 450": [7.5, 0.313, 6.3, 0.38, 11.6], "450 to 500": [6.9, 0.307, 5.2, 0.37, 9.8], "500 to 550": [6.4, 0.292, 4.2, 0.33, 8.8], "550 to 600": [5.6, 0.295, 3.4, 0.31, 9.4], "600 to 650": [4.8, 0.28, 2.5, 0.29, 6.0], "650 to 700": [2.9, 0.306, 1.5, 0.29, 3.4], "700 to 750": [2.9, 0.295, 1.3, 0.28, 2.8], "750 to 800": [3.0, 0.295, 1.2, 0.24, 1.7], "800 to 850": [2.2, 0.242, 0.6, 0.17, 2.2], "850 to 900": [1.3, 0.218, 0.3, 0.1, 1.5], "900 to 950": [0.6, 0.096, 0.1, 0.06, 0.6], "950 to 1000": [0.1, 0.105, 0.0, 0.03, 0.1]}}, "dielectric_response": {"method": "Perturbation theory in r²SCAN+rVV10 by our DFT code, on a shifted 2×2×2 mesh, with the ions' part from the harmonic modes at Γ. One soft mode can dominate that part in a cell, so these are medians over every cell.", "known_error": "These weren't themselves checked against measurements. In 356 oxide cells both constants were a median 2% above those of a method in VASP, whose static constant erred by about 25% against measured oxides. That one was 1.6 to 1.8 times too high for five of nine films with much La or Zr, and only 0.4 to 0.6 of the four highest measured constants, those of Nb₂O₅, SrTa₂O₆, LaLuO₃ and a bismuth borate.", "electronic_dielectric_constant": 4.92, "static_dielectric_constant": 24.2, "mean_born_charges_e": {"Hf": 5.28, "Nb": 6.05, "O": -2.54, "Ti": 4.94, "Zr": 5.31}}, "run_times": ["r²SCAN+rVV10 relaxation, perturbation theory with a field and Allen–Feldman sums in our DFT code, 6 runs (98 to 101 atoms): 585 to 710 s each on 16 vCPUs (AMD EPYC)."]}